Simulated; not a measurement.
{"formula": "Nb4SnC2As", "space_group": "P-6m2", "property": "Bader charges", "method": {"name": "r²SCAN, with Bader's analysis of the density", "program": "our DFT code", "known_error": "In our tests on over 100 crystals, our DFT code's and VASP's mean charges of an element differed by 0.01 e in the median, and by about 0.3 e at most, in perchlorates, where our DFT code's match a calculation with all the electrons."}, "notes": ["Sites are numbered by element in the order of the structure's list, and are given only where an element's atoms differ by 0.05 e or more.", "A Bader charge is not an oxidation state: in a salt it's usually smaller, and in an alloy it also counts how the atoms share the space.", "Our own script averages the atoms' charges, and gives any maximum of the density on a bond between two like atoms of a non-metal or metalloid to those atoms.", "Electrons between the atoms, as in an electride, count as an atom's unless the density has a maximum there.", "The values leave out spin–orbit coupling.", "The remaining notes are on the crystal's structure and ground state.", "r²SCAN puts grey tin, the reference for Sn, about 0.1 eV per atom too far below white tin, the metal (against the real difference in Mehl et al., arXiv:2010.07168). So a metal's formation energy can be about 0.1 eV too high for each Sn atom, as our fit to measured intermetallics also finds, with a wide scatter. That changes its energy above the hull only where elemental Sn is a competing phase."], "structure": {"cell": {"a": 3.305, "c": 12.823}, "sites": [["Nb", "2g", 0, 0, 0.3557], ["Nb", "2h", "1/3", "2/3", 0.1793], ["Sn", "1a", 0, 0, 0], ["C", "2i", "2/3", "1/3", 0.2647], ["As", "1d", "1/3", "2/3", 0.5]], "relaxed_in": "r²SCAN", "starting_structure": "a calculated one from the Open Quantum Materials Database"}, "values": {"mean_charges_e": {"Nb": 1.39, "Sn": -0.67, "C": -1.88, "As": -1.12}, "charges_of_unlike_sites_e": {"Nb1": 1.48, "Nb2": 1.29}, "mean_basin_volumes_Å3": {"Nb": 13.2, "Sn": 24.7, "C": 11.8, "As": 20.0}}, "ground_state": {"method": "r²SCAN", "program": "our DFT code", "energy_above_hull_meV_per_atom": 5, "magnetic_order": "none"}, "run_times": {"this_property": ["Our DFT code, r²SCAN single point with Bader charges (8 atoms, 900 k-points): 28 s on 4 vCPUs (AMD EPYC)."]}}